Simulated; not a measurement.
{"material": "amorphous SiO₂/largely crystalline HfO₂ with an oxide layer of 50% Ba and 50% V", "family": "dipole layers between amorphous silica and largely crystalline hafnia", "design": {"dopant": "Ba", "codopant": "V", "share": 50}, "added_cations_1e14_per_cm2": {"Ba": 3.63, "V": 3.63}, "method": "Learned potentials made this structure. NEP89 quenched the two films, and PET-MAD relaxed them, and then, with every mass set to 25 u, melted the middle of the stack at 5000 K, held it at 3200 K for 4.5 ps, cooled it to 1400 K in 9 ps and then to 100 K, and relaxed it. r²SCAN at 500 eV (PAW, Γ point, dipole correction) then relaxed it for up to 12 steps, towards 0.12 eV/Å. Atoms tagged 0 stayed where the potentials put them, and those tagged 2 moved as one body. The undoped stacks' and crystalline oxides' values were calculated beforehand in the DFT code, with the same PAW files. A threshold shift is the vacuum step of a blank, which is the same stack with a layer of HfO₂, less this stack's.", "check_against_measurements": "This method missed its check: for six elements, differences between mean shifts were 0.32 V off, where 0.25 was allowed and predicting no change gives 0.44. That supports a large change's direction, and not its size. The other quantities are unchecked. No measured shift was compared for Ba. No measured shift was compared for V.", "limits": "There is no silicon channel, gate metal or fixed charge, and the layer was put at the interface by hand. The potentials have no explicit long-range electrostatics. PET-MAD's energies favour large dipoles more than r²SCAN's do, so it probably exaggerates differences between layers. The slab's free faces can set its gap. The melt's height is fixed by an assumed volume for each oxide, which the added thickness mostly repeats.", "note": "This is one small glass. Its step scatters from glass to glass by 0.6 to 1.2 V, depending on the layer, so only the mean of many is a prediction. A state's shares are as the DFT code divides it among the atoms, and another division would give other shares.", "zero_of_the_shifts": "The blank only adds HfO₂ to HfO₂, which should shift nothing, yet its vacuum step lies 0.26 ± 0.05 V from that of the stack with no layer, for an unknown cause. So the zero of these shifts is unsure by about that much, and those from the blank were mostly more negative than the measured ones.", "threshold_shift_of_all_cells_V": {"mean": -0.621, "standard_error": 0.083, "cells": 127, "mean_from_the_stack_with_no_layer": -0.362}, "r2SCAN": {"vacuum_step_hafnia_less_silica_eV": -1.462, "slab_gap_eV": 1.222, "highest_filled_state_shares": {"O": 0.95, "Si": 0.02, "Hf": 0.0, "V": 0.0, "Ba": 0.03}, "lowest_empty_state_shares": {"O": 0.27, "Si": 0.0, "Hf": 0.04, "V": 0.69, "Ba": 0.0}, "threshold_shift_V": -0.24, "largest_force_left_eV_per_angstrom": 0.113, "dopants": {"Ba": {"effective_coordination_number": 5.05, "oxygen_bond_angstrom": 2.694, "share_of_its_oxygens_on_Si": 0.26, "share_of_its_oxygens_on_Hf": 0.58}, "V": {"effective_coordination_number": 4.01, "oxygen_bond_angstrom": 1.734, "share_of_its_oxygens_on_Si": 0.17, "share_of_its_oxygens_on_Hf": 0.67}}, "Si_O_Si_bridges": 45, "oxygens_on_one_Si": 6, "O_O_bonds": 0}, "structure_from_the_learned_potentials": {"cell_angstrom": [10.5, 10.5, 30.0], "elements": "O O O O O Si Si Si Si O Si Si O O O O O O O O Si Si O O Si Si O O O O Si O O Si Si O O Si O O Si Si Si Si O Si O O O O O O Si Si O O O Si O O O O O Si O O O O O Si O O Hf O Hf Hf Hf Hf O O O O O O O O O O O Hf O O O O O O O O O O O O O O Hf Hf Hf O O O O O Hf Hf Hf O O O O O Hf Hf Hf Hf Hf Hf O Hf O Hf Hf O O O O O Hf Hf O O Hf O O O V O O V O O O O O O O V Ba O Ba V O Ba O O Ba O", "tags": "0110100111100100111001010110001111000011111110111000011100000000001110012211112111212112212221211212122112122121212112121221222211221111212221121111111111111111111111", "positions_angstrom": [[1.5, 6.109, 8.698], [1.481, 10.115, 11.585], [0.425, 8.527, 9.789], [9.453, 1.032, 5.371], [9.402, 9.81, 11.838], [4.208, 8.184, 6.376], [9.647, 2.476, 6.166], [1.685, 3.66, 12.766], [0.283, 9.063, 11.331], [4.23, 9.809, 11.232], [7.268, 4.479, 9.658], [3.072, 6.487, 8.564], [7.533, 4.379, 8.067], [9.211, 7.935, 14.466], [8.498, 3.562, 5.752], [2.8, 2.696, 7.69], [2.111, 1.53, 9.923], [10.44, 1.703, 11.638], [5.508, 7.647, 11.731], [9.347, 2.106, 7.729], [7.524, 4.675, 6.481], [9.828, 5.076, 11.25], [7.769, 8.031, 7.809], [5.386, 5.145, 12.013], [6.704, 9.218, 7.839], [0.236, 7.079, 9.049], [0.978, 3.754, 14.194], [3.265, 4.152, 5.606], [8.193, 6.123, 6.096], [9.105, 8.671, 5.569], [1.484, 1.21, 11.375], [5.342, 2.571, 12.399], [8.991, 0.698, 9.838], [6.437, 2.089, 11.307], [9.963, 10.041, 5.882], [0.976, 9.902, 5.363], [5.645, 8.907, 6.654], [2.952, 1.328, 8.554], [6.283, 0.693, 10.591], [2.195, 2.102, 12.505], [5.237, 6.331, 10.886], [4.99, 9.009, 12.532], [9.09, 0.852, 11.411], [4.689, 4.016, 12.918], [9.916, 6.245, 10.147], [2.338, 2.895, 6.133], [7.913, 1.799, 12.058], [3.824, 6.49, 10.044], [6.474, 5.878, 9.894], [3.351, 7.867, 7.729], [0.69, 3.065, 6.001], [9.98, 10.101, 7.504], [4.397, 5.188, 6.244], [5.113, 10.297, 9.977], [5.832, 9.08, 9.198], [7.795, 0.58, 15.868], [5.934, 4.643, 6.041], [2.359, 10.478, 5.978], [3.961, 5.355, 7.812], [3.424, 9.337, 5.556], [2.252, 0.192, 7.61], [2.692, 1.472, 5.383], [4.458, 0.77, 8.818], [8.807, 7.499, 6.702], [10.143, 7.243, 7.566], [4.354, 6.725, 5.629], [0.726, 4.295, 11.566], [8.598, 4.231, 10.613], [6.415, 3.191, 10.126], [9.003, 0.622, 8.286], [7.481, 0.161, 7.856], [6.299, 9.748, 13.069], [4.012, 5.026, 24.209], [5.162, 3.275, 24.633], [8.018, 8.512, 20.498], [1.135, 4.985, 15.89], [0.605, 6.609, 19.064], [0.438, 10.451, 19.281], [10.412, 3.284, 24.637], [1.637, 10.384, 21.018], [6.815, 4.901, 16.011], [1.584, 3.086, 20.923], [2.72, 3.282, 24.584], [2.093, 4.981, 19.167], [5.483, 5.026, 22.819], [9.858, 1.957, 19.521], [9.983, 4.851, 18.791], [5.482, 8.528, 22.817], [10.409, 10.283, 24.632], [5.571, 10.418, 18.821], [7.967, 10.282, 24.583], [8.009, 8.531, 22.625], [5.483, 1.529, 22.814], [6.799, 2.922, 20.913], [2.718, 10.279, 24.58], [6.984, 3.566, 18.489], [9.993, 0.085, 17.467], [2.762, 1.534, 22.625], [1.923, 1.397, 18.876], [2.76, 8.533, 22.62], [8.949, 2.712, 16.848], [5.159, 10.278, 24.63], [5.157, 6.776, 24.632], [4.132, 3.319, 20.872], [5.927, 6.812, 18.94], [1.348, 10.284, 23.107], [3.11, 1.597, 20.55], [8.011, 5.03, 22.628], [10.408, 6.78, 24.633], [6.668, 8.721, 18.879], [7.966, 6.784, 24.583], [7.66, 6.34, 18.228], [6.601, 3.278, 23.108], [8.224, 1.351, 20.54], [1.351, 3.284, 23.109], [1.565, 8.727, 18.957], [6.772, 6.991, 20.917], [8.012, 1.534, 22.626], [6.841, 10.345, 20.944], [7.969, 3.282, 24.584], [3.343, 5.216, 20.614], [4.01, 8.527, 24.206], [9.26, 8.531, 24.211], [8.348, 4.77, 17.35], [6.597, 6.778, 23.108], [9.264, 5.03, 24.212], [2.716, 6.783, 24.576], [4.015, 1.528, 24.208], [1.672, 6.804, 20.953], [0.816, 3.318, 18.995], [6.599, 10.279, 23.107], [0.232, 8.533, 22.821], [4.821, 1.863, 19.051], [5.201, 5.012, 19.622], [1.108, 6.591, 17.183], [4.685, 10.122, 17.149], [9.264, 1.533, 24.212], [2.81, 8.609, 20.541], [0.234, 1.537, 22.821], [2.761, 5.028, 22.623], [1.346, 6.782, 23.104], [9.388, 10.184, 20.56], [4.067, 7.153, 20.004], [0.232, 5.032, 22.819], [8.596, 1.095, 17.192], [4.084, 10.17, 20.202], [9.603, 5.12, 15.827], [10.197, 6.97, 13.626], [3.128, 4.371, 12.707], [5.106, 3.962, 14.471], [9.32, 5.617, 12.724], [5.08, 6.604, 17.036], [4.622, 3.843, 17.246], [0.454, 7.787, 12.28], [4.07, 8.657, 13.81], [5.744, 3.331, 19.572], [8.174, 3.557, 14.222], [9.59, 7.718, 19.658], [6.764, 8.752, 15.187], [4.916, 5.004, 16.134], [7.453, 0.915, 18.599], [3.38, 1.834, 16.335], [1.399, 3.373, 17.068], [1.081, 6.605, 14.484], [2.991, 8.043, 15.973], [3.256, 5.372, 15.615]]}, "structure_after_r2SCAN": {"cell_angstrom": [10.5, 10.5, 30.0], "elements": "O O O O O Si Si Si Si O Si Si O O O O O O O O Si Si O O Si Si O O O O Si O O Si Si O O Si O O Si Si Si Si O Si O O O O O O Si Si O O O Si O O O O O Si O O O O O Si O O Hf O Hf Hf Hf Hf O O O O O O O O O O O Hf O O O O O O O O O O O O O O Hf Hf Hf O O O O O Hf Hf Hf O O O O O Hf Hf Hf Hf Hf Hf O Hf O Hf Hf O O O O O Hf Hf O O Hf O O O V O O V O O O O O O O V Ba O Ba V O Ba O O Ba O", "tags": "0110100111100100111001010110001111000011111110111000011100000000001110012211112111212112212221211212122112122121212112121221222211221111212221121111111111111111111111", "positions_angstrom": [[1.5, 6.109, 8.698], [1.437, 10.071, 11.617], [0.381, 8.504, 9.803], [9.453, 1.032, 5.371], [9.348, 9.792, 11.842], [4.208, 8.184, 6.376], [9.647, 2.476, 6.166], [1.703, 3.634, 12.708], [0.227, 9.032, 11.345], [4.184, 9.804, 11.201], [7.259, 4.465, 9.65], [3.072, 6.487, 8.564], [7.533, 4.379, 8.067], [9.084, 7.837, 14.44], [8.498, 3.562, 5.752], [2.8, 2.696, 7.69], [2.082, 1.488, 9.913], [10.431, 1.668, 11.657], [5.548, 7.701, 11.692], [9.347, 2.106, 7.729], [7.524, 4.675, 6.481], [9.82, 5.016, 11.216], [7.769, 8.031, 7.809], [5.398, 5.209, 12.053], [6.704, 9.218, 7.839], [0.22, 7.059, 9.052], [1.043, 3.742, 14.155], [3.265, 4.152, 5.606], [8.193, 6.123, 6.096], [9.105, 8.671, 5.569], [1.468, 1.164, 11.369], [5.353, 2.607, 12.379], [9.011, 0.681, 9.836], [6.422, 2.084, 11.284], [9.963, 10.041, 5.882], [0.976, 9.902, 5.363], [5.645, 8.907, 6.654], [2.952, 1.328, 8.554], [6.264, 0.678, 10.595], [2.204, 2.072, 12.468], [5.253, 6.359, 10.886], [4.933, 9.016, 12.506], [9.075, 0.838, 11.408], [4.687, 4.043, 12.896], [9.9, 6.193, 10.124], [2.338, 2.895, 6.133], [7.897, 1.794, 12.029], [3.841, 6.499, 10.04], [6.488, 5.871, 9.91], [3.351, 7.867, 7.729], [0.69, 3.065, 6.001], [9.98, 10.101, 7.504], [4.397, 5.188, 6.244], [5.098, 10.285, 9.966], [5.83, 9.075, 9.196], [7.85, 0.517, 15.793], [5.934, 4.643, 6.041], [2.359, 10.478, 5.978], [3.961, 5.355, 7.812], [3.424, 9.337, 5.556], [2.252, 0.192, 7.61], [2.692, 1.472, 5.383], [4.458, 0.77, 8.818], [8.807, 7.499, 6.702], [10.143, 7.243, 7.566], [4.354, 6.725, 5.629], [0.725, 4.247, 11.52], [8.593, 4.172, 10.578], [6.385, 3.183, 10.1], [9.003, 0.622, 8.286], [7.481, 0.161, 7.856], [6.166, 9.836, 13.102], [4.122, 5.059, 24.137], [5.272, 3.308, 24.562], [8.084, 8.544, 20.438], [1.143, 4.979, 15.826], [0.642, 6.61, 19.01], [0.511, 10.472, 19.212], [10.522, 3.317, 24.566], [1.711, 10.412, 20.945], [6.809, 4.922, 15.962], [1.661, 3.099, 20.855], [2.83, 3.315, 24.513], [2.145, 5.001, 19.108], [5.592, 5.059, 22.748], [9.918, 1.981, 19.452], [10.018, 4.854, 18.723], [5.591, 8.561, 22.746], [10.518, 10.316, 24.561], [5.636, 10.435, 18.753], [8.076, 10.315, 24.512], [8.118, 8.564, 22.554], [5.593, 1.562, 22.743], [6.873, 2.955, 20.835], [2.827, 10.312, 24.509], [7.018, 3.574, 18.401], [10.076, 0.11, 17.395], [2.871, 1.567, 22.554], [1.998, 1.417, 18.8], [2.869, 8.566, 22.549], [8.937, 2.704, 16.742], [5.269, 10.311, 24.559], [5.267, 6.809, 24.561], [4.204, 3.348, 20.795], [6.004, 6.832, 18.876], [1.457, 10.317, 23.036], [3.185, 1.619, 20.479], [8.12, 5.063, 22.556], [10.518, 6.814, 24.562], [6.729, 8.739, 18.818], [8.075, 6.818, 24.512], [7.724, 6.372, 18.128], [6.711, 3.311, 23.036], [8.295, 1.381, 20.469], [1.46, 3.318, 23.038], [1.625, 8.749, 18.88], [6.861, 7.006, 20.846], [8.122, 1.567, 22.555], [6.918, 10.381, 20.88], [8.079, 3.315, 24.513], [3.416, 5.25, 20.532], [4.12, 8.56, 24.134], [9.37, 8.564, 24.14], [8.388, 4.786, 17.279], [6.706, 6.811, 23.037], [9.373, 5.064, 24.14], [2.826, 6.816, 24.505], [4.125, 1.561, 24.137], [1.746, 6.835, 20.883], [0.874, 3.336, 18.934], [6.708, 10.312, 23.036], [0.341, 8.566, 22.75], [4.879, 1.876, 18.987], [5.266, 5.036, 19.546], [1.109, 6.588, 17.131], [4.748, 10.131, 17.09], [9.374, 1.566, 24.141], [2.875, 8.629, 20.465], [0.343, 1.57, 22.75], [2.871, 5.061, 22.552], [1.456, 6.815, 23.033], [9.452, 10.21, 20.472], [4.142, 7.189, 19.936], [0.341, 5.065, 22.748], [8.646, 1.077, 17.106], [4.156, 10.181, 20.133], [9.61, 5.098, 15.717], [10.119, 6.896, 13.627], [3.134, 4.359, 12.609], [5.069, 3.966, 14.458], [9.303, 5.528, 12.696], [5.094, 6.642, 17.002], [4.615, 3.886, 17.22], [0.349, 7.741, 12.282], [4.005, 8.56, 13.736], [5.795, 3.348, 19.507], [8.081, 3.503, 14.189], [9.641, 7.722, 19.608], [6.661, 8.734, 15.172], [4.917, 5.041, 16.106], [7.514, 0.927, 18.518], [3.41, 1.834, 16.297], [1.435, 3.378, 17.013], [1.043, 6.624, 14.462], [2.933, 8.05, 15.92], [3.258, 5.419, 15.562]]}, "run_times": ["melt and quench of 2 cells with the learned potential PET-MAD, 64 runs (166 atoms): 2,913 to 5,235 s each on 4 vCPUs (AMD EPYC, Intel Xeon).", "r²SCAN relaxation, 128 runs (166 atoms): 122 to 1,188 s each on 16 vCPUs (AMD EPYC, Intel Xeon).", "HSE06 single point, 4 runs (166 atoms): 581 to 1,053 s each on 16 vCPUs (AMD EPYC)."]}